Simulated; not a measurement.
{"material": "amorphous SiO₂/largely crystalline HfO₂ with an oxide layer of 50% Hg and 50% Zr", "family": "dipole layers between amorphous silica and largely crystalline hafnia", "design": {"dopant": "Zr", "codopant": "Hg", "share": 50}, "added_cations_1e14_per_cm2": {"Hg": 3.63, "Zr": 3.63}, "method": "Learned potentials made this structure. NEP89 quenched the two films, and PET-MAD relaxed them, and then, with every mass set to 25 u, melted the middle of the stack at 5000 K, held it at 3200 K for 4.5 ps, cooled it to 1400 K in 9 ps and then to 100 K, and relaxed it. r²SCAN at 500 eV (PAW, Γ point, dipole correction) then relaxed it for up to 12 steps, towards 0.12 eV/Å. Atoms tagged 0 stayed where the potentials put them, and those tagged 2 moved as one body. The undoped stacks' and crystalline oxides' values were calculated beforehand in the DFT code, with the same PAW files. A threshold shift is the vacuum step of a blank, which is the same stack with a layer of HfO₂, less this stack's.", "check_against_measurements": "This method missed its check: for six elements, differences between mean shifts were 0.32 V off, where 0.25 was allowed and predicting no change gives 0.44. That supports a large change's direction, and not its size. The other quantities are unchecked. No measured shift was compared for Hg. No measured shift was compared for Zr.", "limits": "There is no silicon channel, gate metal or fixed charge, and the layer was put at the interface by hand. The potentials have no explicit long-range electrostatics. PET-MAD's energies favour large dipoles more than r²SCAN's do, so it probably exaggerates differences between layers. The slab's free faces can set its gap. The melt's height is fixed by an assumed volume for each oxide, which the added thickness mostly repeats.", "note": "This is one small glass. Its step scatters from glass to glass by 0.6 to 1.2 V, depending on the layer, so only the mean of many is a prediction. A state's shares are as the DFT code divides it among the atoms, and another division would give other shares.", "zero_of_the_shifts": "The blank only adds HfO₂ to HfO₂, which should shift nothing, yet its vacuum step lies 0.26 ± 0.05 V from that of the stack with no layer, for an unknown cause. So the zero of these shifts is unsure by about that much, and those from the blank were mostly more negative than the measured ones.", "r2SCAN": {"vacuum_step_hafnia_less_silica_eV": -0.66, "slab_gap_eV": 0.288, "highest_filled_state_shares": {"O": 0.95, "Si": 0.0, "Hf": 0.05, "Hg": 0.0, "Zr": 0.0}, "lowest_empty_state_shares": {"O": 0.49, "Si": 0.01, "Hf": 0.02, "Hg": 0.47, "Zr": 0.01}, "threshold_shift_V": -1.201, "largest_force_left_eV_per_angstrom": 0.062, "dopants": {"Hg": {"effective_coordination_number": 2.26, "oxygen_bond_angstrom": 2.089, "share_of_its_oxygens_on_Si": 0.62, "share_of_its_oxygens_on_Hf": 0.38}, "Zr": {"effective_coordination_number": 5.4, "oxygen_bond_angstrom": 2.092, "share_of_its_oxygens_on_Si": 0.5, "share_of_its_oxygens_on_Hf": 0.45}}, "Si_O_Si_bridges": 40, "oxygens_on_one_Si": 16, "O_O_bonds": 0}, "structure_from_the_learned_potentials": {"cell_angstrom": [10.5, 10.5, 29.0], "elements": "O O O O Si O Si O O O O O Si O O Si Si Si O Si Si O O O Si O Si O O Si O O O Si O O O O O Si Si O O Si O O O O O Si Si O O O O O O Si Si O Si O O O Si Si O O Si O O Si O Hf Hf O O O O O O O O O O O O Hf O O Hf Hf O O O Hf Hf O O Hf O Hf Hf O Hf Hf Hf Hf O O Hf O Hf O O O O O O O O O O Hf O O O O Hf Hf Hf Hf O O O O Hf O Hf O O Hf O O O O Hg O Hg O O Zr Zr O Hg O O O Zr Hg O O Zr O", "tags": "01001111001000010100011011110001001000001110110010001011111100011010110121211222221112211222122211121112112111222212111121112122211212222221211111111111111111111111", "positions_angstrom": [[7.958, 3.794, 7.535], [6.324, 8.694, 9.896], [5.118, 6.359, 5.235], [9.864, 5.05, 5.984], [2.889, 9.763, 9.43], [0.804, 2.844, 9.657], [3.107, 4.836, 10.574], [0.939, 9.633, 14.071], [9.252, 0.925, 7.687], [0.346, 1.408, 5.554], [4.495, 4.521, 11.351], [6.62, 9.999, 7.549], [1.799, 3.466, 8.498], [5.679, 4.941, 7.324], [5.818, 0.955, 5.376], [0.982, 1.372, 10.336], [1.825, 1.175, 6.231], [6.893, 7.42, 10.693], [1.164, 7.209, 6.442], [4.845, 2.131, 5.927], [5.746, 4.946, 5.691], [6.334, 3.651, 9.616], [6.285, 0.479, 12.26], [1.703, 10.051, 6.237], [1.053, 5.449, 12.603], [6.917, 7.54, 12.288], [6.964, 5.734, 16.235], [7.116, 4.799, 11.938], [5.318, 7.782, 7.565], [0.31, 5.913, 7.016], [3.46, 8.271, 5.89], [1.018, 1.367, 11.951], [8.858, 8.914, 8.716], [5.643, 9.071, 8.498], [2.726, 8.882, 10.793], [2.117, 8.838, 8.316], [7.311, 4.863, 5.227], [4.976, 3.59, 5.175], [1.847, 2.175, 7.519], [2.095, 8.552, 6.717], [9.559, 7.561, 9.299], [6.538, 0.412, 16.363], [7.797, 0.518, 9.99], [9.296, 1.217, 6.057], [9.948, 5.418, 12.471], [3.158, 3.901, 9.24], [4.357, 10.012, 8.816], [9.771, 6.56, 8.042], [8.453, 7.018, 10.349], [6.4, 3.652, 8.008], [5.002, 7.804, 5.965], [8.697, 2.614, 5.481], [0.458, 7.66, 10.096], [8.28, 0.032, 5.508], [10.369, 0.285, 9.872], [8.798, 9.833, 12.218], [5.991, 6.21, 10.111], [9.009, 0.033, 9.028], [7.776, 0.492, 11.647], [1.625, 6.968, 12.325], [6.719, 10.214, 5.912], [3.318, 1.574, 5.653], [5.481, 2.404, 7.437], [7.471, 2.323, 14.984], [10.371, 8.814, 15.07], [8.514, 4.124, 6.039], [2.368, 0.74, 9.757], [6.064, 8.851, 5.287], [6.002, 4.74, 10.77], [0.59, 3.977, 16.555], [1.253, 4.799, 7.749], [1.904, 7.485, 10.816], [6.227, 2.385, 22.001], [8.669, 9.294, 19.705], [7.692, 2.383, 23.394], [1.836, 4.502, 11.509], [10.131, 4.008, 19.997], [0.974, 5.886, 22.004], [0.975, 9.39, 22.001], [0.977, 2.388, 22.011], [8.95, 9.398, 21.804], [3.738, 7.639, 23.76], [10.056, 7.638, 20.166], [10.175, 1.97, 14.647], [4.774, 9.411, 18.136], [6.544, 4.131, 23.823], [3.701, 9.4, 21.805], [0.879, 0.608, 18.627], [4.848, 0.638, 20.127], [3.737, 4.137, 23.771], [5.114, 7.634, 22.295], [7.697, 5.882, 23.393], [2.431, 4.228, 19.936], [1.3, 7.638, 23.813], [8.953, 2.386, 21.812], [5.108, 0.636, 22.293], [1.184, 3.198, 14.967], [6.335, 7.204, 16.407], [2.214, 5.968, 18.066], [10.358, 0.638, 22.296], [4.776, 2.386, 18.169], [6.093, 4.036, 18.497], [3.44, 9.426, 19.685], [6.55, 7.633, 23.819], [3.513, 5.981, 19.684], [6.088, 0.592, 18.409], [7.697, 9.387, 23.39], [3.415, 2.409, 19.707], [9.319, 10.085, 15.335], [10.111, 0.715, 20.217], [2.447, 5.886, 23.39], [6.224, 9.385, 22.005], [2.445, 2.387, 23.398], [8.984, 4.137, 23.767], [4.895, 4.042, 20.185], [1.293, 0.635, 23.822], [2.324, 0.652, 20.089], [2.899, 2.192, 15.032], [2.326, 7.699, 19.856], [7.774, 5.621, 14.843], [8.984, 0.635, 23.768], [7.549, 7.436, 19.667], [10.181, 5.989, 18.254], [8.76, 5.818, 19.613], [6.541, 0.636, 23.819], [10.062, 9.446, 18.32], [3.735, 0.638, 23.767], [1.296, 4.139, 23.825], [10.362, 7.638, 22.291], [8.711, 2.302, 19.616], [6.012, 7.792, 18.318], [10.361, 4.135, 22.299], [2.08, 9.557, 18.114], [8.951, 5.888, 21.807], [8.989, 7.639, 23.76], [3.704, 5.883, 21.807], [2.446, 9.39, 23.388], [3.702, 2.39, 21.813], [5.109, 4.132, 22.298], [5.066, 5.881, 18.414], [6.225, 5.881, 22.008], [1.008, 4.365, 18.425], [5.909, 4.439, 16.326], [7.563, 0.646, 19.927], [8.674, 1.759, 12.193], [0.58, 8.065, 16.28], [7.379, 3.36, 13.32], [2.872, 6.38, 10.1], [3.159, 10.086, 14.328], [7.594, 4.086, 19.888], [1.876, 2.387, 18.29], [8.431, 6.526, 13.182], [10.131, 0.562, 13.154], [4.841, 7.736, 20.158], [4.455, 3.28, 15.574], [1.512, 4.867, 14.013], [9.547, 7.768, 14.14], [7.333, 2.318, 18.005], [8.45, 1.25, 16.225], [5.807, 0.154, 14.335], [7.647, 5.389, 17.708], [9.753, 1.744, 17.856], [0.872, 7.737, 18.285], [7.304, 9.401, 18.22]]}, "structure_after_r2SCAN": {"cell_angstrom": [10.5, 10.5, 29.0], "elements": "O O O O Si O Si O O O O O Si O O Si Si Si O Si Si O O O Si O Si O O Si O O O Si O O O O O Si Si O O Si O O O O O Si Si O O O O O O Si Si O Si O O O Si Si O O Si O O Si O Hf Hf O O O O O O O O O O O O Hf O O Hf Hf O O O Hf Hf O O Hf O Hf Hf O Hf Hf Hf Hf O O Hf O Hf O O O O O O O O O O Hf O O O O Hf Hf Hf Hf O O O O Hf O Hf O O Hf O O O O Hg O Hg O O Zr Zr O Hg O O O Zr Hg O O Zr O", "tags": "01001111001000010100011011110001001000001110110010001011111100011010110121211222221112211222122211121112112111222212111121112122211212222221211111111111111111111111", "positions_angstrom": [[7.958, 3.794, 7.535], [6.316, 8.68, 9.9], [5.118, 6.359, 5.235], [9.864, 5.05, 5.984], [2.889, 9.749, 9.436], [0.802, 2.837, 9.658], [3.146, 4.826, 10.524], [1.006, 9.571, 13.952], [9.252, 0.925, 7.687], [0.346, 1.408, 5.554], [4.521, 4.53, 11.33], [6.62, 9.999, 7.549], [1.799, 3.466, 8.498], [5.679, 4.941, 7.324], [5.818, 0.955, 5.376], [0.951, 1.376, 10.356], [1.825, 1.175, 6.231], [6.885, 7.4, 10.678], [1.164, 7.209, 6.442], [4.845, 2.131, 5.927], [5.746, 4.946, 5.691], [6.347, 3.609, 9.616], [6.106, 0.432, 12.11], [1.703, 10.051, 6.237], [1.058, 5.371, 12.517], [6.867, 7.46, 12.276], [6.982, 5.517, 16.034], [7.124, 4.736, 11.94], [5.318, 7.782, 7.565], [0.31, 5.913, 7.016], [3.46, 8.271, 5.89], [0.949, 1.371, 11.989], [8.858, 8.914, 8.716], [5.643, 9.071, 8.498], [2.742, 8.853, 10.797], [2.117, 8.838, 8.316], [7.311, 4.863, 5.227], [4.976, 3.59, 5.175], [1.847, 2.175, 7.519], [2.095, 8.552, 6.717], [9.565, 7.56, 9.298], [6.465, -0.018, 16.088], [7.708, 0.518, 9.904], [9.296, 1.217, 6.057], [9.969, 5.316, 12.288], [3.185, 3.88, 9.202], [4.357, 10.012, 8.816], [9.771, 6.56, 8.042], [8.47, 7.032, 10.381], [6.4, 3.652, 8.008], [5.002, 7.804, 5.965], [8.697, 2.614, 5.481], [0.464, 7.672, 10.095], [8.28, 0.032, 5.508], [10.29, 0.311, 9.941], [8.592, 9.745, 12.138], [6.048, 6.166, 10.059], [8.979, 0.035, 9.01], [7.638, 0.443, 11.538], [1.646, 6.894, 12.292], [6.719, 10.214, 5.912], [3.318, 1.574, 5.653], [5.481, 2.404, 7.437], [7.342, 1.936, 14.787], [10.458, 8.621, 14.91], [8.514, 4.124, 6.039], [2.323, 0.703, 9.795], [6.064, 8.851, 5.287], [6.029, 4.713, 10.75], [0.667, 3.657, 16.348], [1.253, 4.799, 7.749], [1.916, 7.453, 10.794], [6.239, 2.117, 21.787], [8.706, 9.059, 19.485], [7.704, 2.115, 23.18], [1.887, 4.45, 11.447], [10.135, 3.735, 19.772], [0.986, 5.617, 21.79], [0.986, 9.122, 21.787], [0.989, 2.12, 21.797], [8.962, 9.13, 21.589], [3.75, 7.371, 23.546], [10.068, 7.378, 19.929], [10.027, 1.784, 14.562], [4.802, 9.163, 17.943], [6.556, 3.863, 23.609], [3.713, 9.132, 21.591], [0.922, 0.336, 18.436], [4.848, 0.396, 19.904], [3.748, 3.869, 23.557], [5.126, 7.366, 22.08], [7.708, 5.614, 23.179], [2.434, 3.96, 19.742], [1.311, 7.37, 23.599], [8.964, 2.118, 21.598], [5.12, 0.368, 22.079], [1.122, 2.981, 14.708], [6.312, 6.965, 16.167], [2.247, 5.687, 17.858], [10.37, 0.37, 22.082], [4.791, 2.131, 17.916], [6.109, 3.785, 18.281], [3.449, 9.147, 19.491], [6.561, 7.365, 23.605], [3.543, 5.707, 19.474], [6.061, 0.346, 18.254], [7.708, 9.119, 23.176], [3.425, 2.147, 19.508], [9.374, 9.86, 15.188], [10.102, 0.442, 19.987], [2.458, 5.617, 23.176], [6.236, 9.117, 21.79], [2.457, 2.119, 23.184], [8.996, 3.869, 23.553], [4.904, 3.775, 19.94], [1.304, 0.367, 23.608], [2.331, 0.378, 19.895], [2.882, 1.957, 14.788], [2.331, 7.426, 19.651], [7.883, 5.43, 14.687], [8.995, 0.367, 23.554], [7.584, 7.216, 19.395], [10.207, 5.709, 18.035], [8.791, 5.567, 19.41], [6.553, 0.368, 23.605], [10.093, 9.183, 18.095], [3.746, 0.37, 23.553], [1.308, 3.871, 23.611], [10.373, 7.37, 22.077], [8.721, 2.039, 19.436], [6.036, 7.55, 18.096], [10.372, 3.867, 22.085], [2.116, 9.293, 17.9], [8.963, 5.62, 21.593], [9.0, 7.371, 23.546], [3.716, 5.615, 21.593], [2.457, 9.122, 23.174], [3.713, 2.122, 21.598], [5.12, 3.864, 22.084], [5.101, 5.619, 18.184], [6.237, 5.613, 21.794], [1.037, 4.095, 18.243], [5.95, 4.184, 16.07], [7.546, 0.397, 19.721], [8.559, 1.668, 12.137], [0.675, 7.823, 16.062], [7.316, 3.28, 13.324], [2.886, 6.366, 10.053], [3.062, 10.174, 14.231], [7.605, 3.816, 19.644], [1.905, 2.113, 18.086], [8.451, 6.41, 13.016], [9.991, 0.422, 13.027], [4.859, 7.467, 19.915], [4.427, 3.069, 15.41], [1.452, 4.737, 13.928], [9.651, 7.666, 13.883], [7.351, 2.01, 17.737], [8.496, 0.989, 16.113], [5.969, 0.14, 14.14], [7.661, 5.153, 17.487], [9.778, 1.474, 17.636], [0.899, 7.458, 18.107], [7.351, 9.215, 17.93]]}, "run_times": ["melt and quench of 2 cells with the learned potential PET-MAD, 64 runs (164 atoms): 2,432 to 6,068 s each on 4 vCPUs (AMD EPYC, Intel Xeon).", "r²SCAN relaxation, 117 runs (164 atoms): 139 to 2,108 s each on 16 vCPUs (AMD EPYC, Intel Xeon).", "HSE06 single point, 2 runs (164 atoms): 415 to 482 s each on 16 vCPUs (AMD EPYC)."]}